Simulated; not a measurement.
{"material": "amorphous In₇₈Zn₁₃Sn₉ oxide", "nominal_atomic_percent": {"In": 31.45, "O": 59.68, "Sn": 3.63, "Zn": 5.24}, "how_its_cells_were_made": "The learned potential PET-MAD-S 1.6 cooled 6 melts of about 102 atoms (starting temperature 3300 to 3700 K) at 72 to 230 K/ps, with its pressure corrected to DFT's, to 45% of their starting temperature, and then to 300 K in a few ps. VASP, in r²SCAN+rVV10 without spin, then relaxed each glass's atoms and volume at 0 K. Springs kept the hot anions from pairing. So fast a quench leaves more disorder than a real glass has, and the composition may really crystallise or unmix.", "cell": "Number 6 of 6. One cell's values scatter about the glass's.", "atoms_in_the_cell": {"In": 32, "O": 61, "Sn": 4, "Zn": 5}, "structure": {"method": "A learned potential's quench, last relaxed in r²SCAN+rVV10 by our DFT code.", "cubic_cell_side_angstrom": 10.973, "positions_angstrom": {"In": [[2.51, 7.6, 7.14], [7.97, 8.55, 3.73], [2.34, 4.55, 1.84], [8.1, 1.29, 3.57], [5.0, 2.97, 8.74], [1.36, 5.27, 4.86], [7.43, 0.27, 8.98], [8.85, 6.31, 10.17], [5.65, 3.75, 3.31], [8.32, 9.15, 0.72], [5.47, 10.63, 2.48], [10.88, 2.55, 3.01], [1.65, 3.02, 9.21], [5.64, 8.21, 8.99], [10.88, 5.6, 7.67], [3.43, 9.4, 0.22], [2.62, 10.15, 5.19], [10.02, 5.81, 2.25], [8.5, 8.42, 7.63], [3.47, 5.74, 9.58], [10.03, 3.15, 0.14], [10.77, 8.09, 4.58], [0.43, 10.19, 2.03], [5.29, 6.92, 5.71], [0.5, 8.22, 10.24], [0.39, 2.04, 6.16], [6.76, 4.26, 0.09], [8.76, 3.17, 8.18], [6.06, 2.21, 6.02], [3.97, 2.07, 0.44], [10.72, 0.36, 9.5], [3.01, 1.82, 3.7]], "O": [[6.61, 9.7, 7.69], [9.99, 7.27, 8.65], [10.1, 7.17, 0.58], [3.86, 3.07, 2.23], [10.65, 4.08, 9.14], [3.28, 6.0, 5.58], [2.82, 4.07, 10.82], [4.21, 9.73, 9.31], [6.9, 7.08, 7.2], [3.49, 1.62, 9.43], [9.16, 1.95, 1.78], [4.05, 8.71, 5.97], [4.42, 2.98, 4.89], [5.94, 2.4, 10.69], [4.53, 7.38, 10.76], [9.87, 9.01, 2.84], [10.01, 1.15, 4.48], [1.97, 1.12, 5.31], [7.58, 7.99, 9.87], [1.68, 8.64, 1.06], [0.31, 4.21, 1.48], [0.67, 6.93, 6.15], [8.69, 4.78, 0.78], [5.38, 4.91, 9.64], [7.1, 0.44, 5.45], [7.89, 4.72, 9.26], [1.5, 9.14, 3.82], [7.53, 10.35, 2.66], [9.01, 6.72, 4.08], [1.31, 1.04, 2.47], [8.81, 1.81, 9.92], [7.03, 10.64, 10.92], [8.94, 4.87, 6.77], [9.87, 4.28, 3.84], [4.45, 8.76, 2.16], [6.33, 1.79, 2.44], [10.21, 9.95, 0.16], [1.57, 10.06, 9.74], [6.36, 5.56, 4.49], [1.22, 1.25, 8.01], [3.13, 4.05, 8.13], [4.4, 0.03, 4.27], [9.2, 9.11, 5.69], [3.9, 0.2, 1.22], [5.63, 4.08, 6.97], [6.25, 8.62, 4.79], [3.48, 6.23, 2.35], [5.89, 5.09, 1.73], [1.67, 6.78, 9.02], [4.41, 0.52, 6.97], [4.34, 6.9, 7.95], [1.86, 9.62, 7.08], [7.4, 3.12, 4.59], [0.63, 1.87, 10.65], [1.71, 3.58, 3.71], [7.19, 7.69, 1.82], [9.23, 10.32, 8.32], [0.83, 4.07, 6.48], [0.79, 6.53, 3.29], [9.56, 1.7, 7.05], [6.81, 2.0, 8.0]], "Sn": [[2.86, 10.93, 8.32], [5.57, 10.13, 5.95], [5.27, 7.01, 1.66], [8.29, 4.96, 4.9]], "Zn": [[6.54, 5.42, 8.03], [9.1, 0.06, 6.15], [2.34, 7.73, 2.7], [7.48, 1.4, 0.74], [3.76, 4.26, 6.3]]}}, "density": {"method": "The volume that VASP's r²SCAN+rVV10 gave after the learned potential's quench.", "known_error": "It was 4% from the measured density (root mean square) in 45 oxide glasses and dense films.", "g_per_cm3": 6.85}, "thermal_conductivity": {"method": "Calculated by the harmonic theory of Allen and Feldman, in r²SCAN+rVV10 without spin, by our plane-wave PAW DFT code. That relaxed the cell's atoms again at its volume, to 0.003 eV/Å, and found its force constants by perturbation theory, at 500 eV and Γ. They were interpolated to 4×4×4 wavevectors, with the long-ranged forces of the Born charges. A mode's diffusivity sums its couplings to the others by the heat flux, and we gave that sum's delta function a Gaussian's standard deviation of 0.94 meV, which is four spacings of the lower half of the modes. The modes have Bose–Einstein statistics, and the structure is frozen at every temperature. Anharmonicity, the long free paths of sound waves, any electrons' heat and a film's interfaces are left out.", "known_error": "It usually reads low, and it failed its check on films. For about 55 bulk oxide glasses at room temperature, it gave a median 0.8 of the measured value, and 0.65 to 1.1 for eight in ten. About a quarter of those were measured as diffusivities, which we multiplied by our own heat capacities. For 19 oxide and nitride films the median was 0.8 too, but that range was 0.5 to 1.6, and it predicted the changes between one laboratory's films no better than assuming none. In–Zn and In–Ga–Zn oxides read 0.45 to 0.75, and no oxide of Hf or Zr could be checked. Other temperatures are nearly unchecked, and the cold values can be much lower still, as Si₃N₄'s was at 100 K.", "at_300_k_w_per_m_k": 0.859, "along_x_y_and_z_at_300_k_w_per_m_k": [0.836, 0.869, 0.871], "by_temperature_w_per_m_k": {"100 K": 0.481, "150 K": 0.633, "200 K": 0.739, "250 K": 0.81, "300 K": 0.859, "400 K": 0.917, "500 K": 0.948, "600 K": 0.966}}, "dielectric_response": {"method": "Perturbation theory in r²SCAN+rVV10 by our DFT code, on a shifted 2×2×2 mesh, with the ions' part from the harmonic modes at Γ. One soft mode can dominate that part in a cell.", "known_error": "These weren't themselves checked against measurements. In 356 oxide cells both constants were a median 2% above those of a method in VASP, whose static constant erred by about 25% against measured oxides. That one was 1.6 to 1.8 times too high for five of nine films with much La or Zr, and only 0.4 to 0.6 of the four highest measured constants, those of Nb₂O₅, SrTa₂O₆, LaLuO₃ and a bismuth borate.", "electronic_dielectric_constant": 4.59, "static_dielectric_constant": 16.5, "mean_born_charges_e": {"In": 3.29, "O": -2.17, "Sn": 4.03, "Zn": 2.18}}, "notes_on_the_results": {"remarks": ["3 of the 6 melts showed Bragg peaks at first, and ended amorphous only when cooled again, faster."]}, "run_times": ["r²SCAN+rVV10 relaxation, perturbation theory with a field and Allen–Feldman sums in our DFT code (102 atoms): 721 s on 16 vCPUs (AMD EPYC)."]}